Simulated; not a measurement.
{"formula": "K2NaRhF6", "space_group": "Fm-3m", "property": "lattice thermal conductivity", "of": {"temperature_K": 300}, "method": {"name": "harmonic phonons by finite displacements in r²SCAN", "program": "Our DFT code for the forces and phonopy 4.13 for the interpolation, with our own scripts for the force constants and sums", "known_error": "In our tests of r²SCAN, 11 of 136 crystals with a measured structure had an imaginary mode, and in 7 crystals whose lowest mode was at 20i to 73i cm⁻¹, VASP's lay within 9 cm⁻¹ of it."}, "notes": ["The remaining notes are on the crystal's structure and ground state.", "In our tests on compounds of Rh, Ir, Pd, Pt or Au with oxygen or a halogen, the gap in r²SCAN was typically 30 to 50% narrower than HSE06's, which may itself be too wide."], "caution": "Some of these results are doubtful; see the notes after them.", "values": {"conductivity_W_per_m_K": null}, "structure": {"cell": {"a": 8.329}, "sites": [["K", "8c", 0.25, 0.25, 0.25], ["Na", "4a", 0, 0, 0], ["Rh", "4b", 0.5, 0.5, 0.5], ["F", "24e", 0.2626, 0, 0]], "relaxed_in": "r²SCAN", "starting_structure": "a measured one from the Crystallography Open Database"}, "ground_state": {"method": "r²SCAN", "program": "our DFT code", "energy_above_hull_meV_per_atom": 0, "magnetic_order": "none"}, "notes_on_the_results": {"notes": ["No conductivity was calculated, since the Boltzmann equation needs every phonon to be real.", "There are imaginary modes at 3 of the 6 wavevectors that were calculated. The lowest calculated mode is 48i cm⁻¹ at Γ. It has 100% of its kinetic energy on F. F moves furthest. So the crystal would distort at 0 K, unless zero-point motion prevents it. Heat can make such a structure stable, which harmonic phonons can't show."]}, "run_times": {"this_property": ["Our DFT code, r²SCAN single point, 5 runs (10 atoms, 128 k-points): 8 to 22 s each on 4 vCPUs (AMD EPYC), summing to 91 s.", "Our DFT code, r²SCAN single point, 20 runs: from 11 s (20 atoms, 64 k-points) to 30 s (40 atoms, 32 k-points) on 16 vCPUs, summing to 6.7 min.", "Our DFT code, r²SCAN DFPT permittivity and Born charges with their ground state (10 atoms, 5×5×5 k-mesh, further k-points of its own for the field's response): 17 s on 4 vCPUs (AMD EPYC).", "phonopy, phonon spectrum and thermal properties from given force constants (10 atoms): 2 s on 4 vCPUs (AMD EPYC).", "phonopy, phonon density of states from given force constants (10 atoms): 2 s on 4 vCPUs (AMD EPYC).", "Together these used 1.9 vCPU-hours."]}}